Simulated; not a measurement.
{"material": "amorphous Al₂Hf₂O₇ on AlGaAs₂", "family": "amorphous insulators on silicon, germanium and other cubic channels", "design": {"channel": "AlGaAs2", "host": "Hf", "guest": "Al", "share": 0.5, "nitrogen": 0}, "what": "one cell of amorphous Al₂Hf₂O₇", "formula": "Al20Hf20O70", "method": "Quenched from the melt with the learned potential PET-MAD, which also gave the vibrations, and relaxed with its cell in r²SCAN (our DFT code). The gap with vibrations is from one snapshot, so its difference from the gap at rest is noisy. A gap is at Γ. It passes over one filled level for every 20 anions, and up to as many empty ones that are spread over fewer than ten atoms. The optical permittivity is from r²SCAN in VASP.", "check_against_measurements": {"summary": "This method failed its check, against internal photoemission from one group on 12 channels and photoemission from seven groups on silicon. Between channels, a change in the insulator's conduction edge over the channel's valence edge was 0.68 eV off (root mean square), where 0.5 was allowed and predicting no change gives 0.70. A change of insulator was 0.69 eV off for electrons, against 0.64, and 0.87 for holes, against 0.92. Without silica, both were about twice as far off as predicting no change. Against internal photoemission, the conduction edges of insulators other than silica lay 0.5 eV too low on silicon, on average, and 0.5 eV too high on germanium. Barriers for holes were 0.7 eV too high on average, and Al₂O₃'s and HfO₂'s on silicon 0.9 to 2.3 eV too high. Nine of the alloy channels weren't compared, SiGe among them. The channel's gap, which the barrier for electrons subtracts, is unchecked, as are the density, the permittivity and the bonds.", "properties": {}}, "caveats": ["By our own rule, a cell is partly crystallised if its cations' strongest Bragg peak is over half a perfect crystal's. Glassy ones have 0.15 to 0.4 of it, and some lie between.", "The hybrid's gaps of these glasses can miss those of real films by about 2 eV either way. Silica's is 9.9 eV against a measured 8.9 (Afanas'ev and Stesmans, 2000)."], "quench_ps": 13.8, "partly_crystallised": false, "density_g_cm3": 6.565, "optical_permittivity_zz": 3.478, "gap_ev": {"r2scan": 4.592, "hse06": 5.704, "dielectric_dependent_pbe0": 6.827, "dielectric_dependent_pbe0_with_vibrations": 6.602}, "cations": {"Al": {"anions_around": 4.9, "median_bond_angstrom": 1.833}, "Hf": {"anions_around": 6.4, "median_bond_angstrom": 2.109}}, "largest_force_left_ev_angstrom": 0.024, "structure_from_learned_potential": {"lattice_angstrom": [[11.041, 0.0, 0.0], [0.0, 11.041, 0.0], [0.0, 0.0, 11.041]], "sites_fractional": [["O", 0.2379, 0.8819, 0.723], ["Hf", 0.2799, 0.9246, 0.1065], ["O", 0.1365, 0.5898, 0.8914], ["O", 0.4862, 0.7944, 0.6649], ["O", 0.4114, 0.504, 0.4204], ["Hf", 0.0182, 0.2135, 0.6881], ["Hf", 0.538, 0.6345, 0.7341], ["Hf", 0.6999, 0.3283, 0.6494], ["Hf", 0.4416, 0.1491, 0.5379], ["O", 0.9648, 0.5021, 0.1998], ["Al", 0.0065, 0.9128, 0.4505], ["O", 0.571, 0.4643, 0.6746], ["O", 0.5481, 0.6755, 0.3447], ["O", 0.6994, 0.888, 0.5392], ["O", 0.6854, 0.7415, 0.8015], ["O", 0.3615, 0.5537, 0.6327], ["Al", 0.3922, 0.2608, 0.2716], ["O", 0.8635, 0.6223, 0.9374], ["O", 0.5038, 0.3688, 0.2504], ["O", 0.3902, 0.8007, 0.0142], ["Al", 0.5401, 0.5177, 0.3008], ["Al", 0.0993, 0.8129, 0.6494], ["Al", 0.4836, 0.9998, 0.2881], ["O", 0.3625, 0.6822, 0.8259], ["O", 0.1376, 0.8328, 0.0437], ["O", 0.1856, 0.1714, 0.7666], ["O", 0.274, 0.0621, 0.5322], ["Al", 0.862, 0.3696, 0.1798], ["O", 0.6904, 0.7786, 0.0464], ["O", 0.7797, 0.4047, 0.0428], ["Hf", 0.7985, 0.767, 0.6534], ["Al", 0.7704, 0.5544, 0.4522], ["O", 0.8971, 0.6258, 0.6965], ["O", 0.9434, 0.1393, 0.8571], ["O", 0.7153, 0.1642, 0.4303], ["Hf", 0.7091, 0.5656, 0.9985], ["O", 0.2949, 0.443, 0.8323], ["Al", 0.5567, 0.1008, 0.8137], ["O", 0.8428, 0.2023, 0.6399], ["O", 0.1417, 0.3117, 0.2722], ["Al", 0.2983, 0.9196, 0.4494], ["O", 0.5445, 0.5828, 0.9161], ["O", 0.7321, 0.2617, 0.2225], ["O", 0.4727, 0.0109, 0.1277], ["Hf", 0.3842, 0.8773, 0.829], ["Al", 0.1772, 0.2857, 0.432], ["Al", 0.0371, 0.4356, 0.3329], ["Al", 0.4149, 0.1246, 0.038], ["O", 0.3547, 0.7646, 0.4608], ["O", 0.8101, 0.9448, 0.7398], ["O", 0.95, 0.2467, 0.1072], ["Hf", 0.9912, 0.5116, 0.6076], ["O", 0.9026, 0.919, 0.9581], ["Al", 0.6237, 0.2897, 0.3457], ["Hf", 0.7175, 0.8954, 0.9126], ["O", 0.6747, 0.6577, 0.5599], ["O", 0.3297, 0.2591, 0.4191], ["O", 0.0139, 0.8615, 0.3012], ["O", 0.6118, 0.1401, 0.6635], ["O", 0.148, 0.6452, 0.6346], ["O", 0.7392, 0.3263, 0.8231], ["O", 0.3798, 0.2987, 0.6485], ["O", 0.1401, 0.4412, 0.47], ["Hf", 0.9864, 0.9333, 0.1297], ["Al", 0.9576, 0.976, 0.8105], ["O", 0.3212, 0.9432, 0.2886], ["O", 0.3177, 0.019, 0.953], ["O", 0.9515, 0.8107, 0.5594], ["O", 0.152, 0.8728, 0.5001], ["O", 0.4726, 0.2064, 0.9122], ["Hf", 0.9788, 0.6762, 0.2806], ["O", 0.0782, 0.2105, 0.5226], ["Al", 0.4055, 0.6437, 0.9834], ["Hf", 0.7644, 0.0543, 0.5688], ["O", 0.5041, 0.154, 0.3308], ["O", 0.0186, 0.817, 0.7939], ["Hf", 0.8163, 0.2284, 0.9517], ["O", 0.3238, 0.2054, 0.1407], ["O", 0.6766, 0.4575, 0.3688], ["O", 0.5507, 0.9446, 0.8544], ["O", 0.6007, 0.8932, 0.3077], ["Hf", 0.3231, 0.2671, 0.8146], ["O", 0.4652, 0.9717, 0.4696], ["O", 0.1239, 0.06, 0.1317], ["Al", 0.1271, 0.2301, 0.1242], ["O", 0.1749, 0.3187, 0.9964], ["Hf", 0.2664, 0.6072, 0.4642], ["O", 0.6969, 0.0933, 0.9229], ["O", 0.7971, 0.6905, 0.3367], ["O", 0.62, 0.5813, 0.1583], ["O", 0.5547, 0.3095, 0.5049], ["O", 0.0411, 0.3871, 0.7211], ["Hf", 0.0136, 0.7142, 0.944], ["Al", 0.2153, 0.469, 0.9744], ["Hf", 0.8544, 0.155, 0.3092], ["Al", 0.2212, 0.0383, 0.6807], ["O", 0.8135, 0.4421, 0.5721], ["Al", 0.2514, 0.5816, 0.7549], ["O", 0.3181, 0.5455, 0.0639], ["O", 0.0522, 0.0142, 0.6819], ["O", 0.9194, 0.3237, 0.3363], ["O", 0.9411, 0.7458, 0.1188], ["O", 0.1488, 0.6293, 0.3268], ["Hf", 0.5442, 0.8003, 0.4838], ["Al", 0.4497, 0.4262, 0.5656], ["O", 0.9073, 0.0356, 0.4493], ["O", 0.8461, 0.0213, 0.1899], ["Hf", 0.6692, 0.7505, 0.2265], ["O", 0.3982, 0.0703, 0.7283], ["O", 0.9407, 0.5528, 0.4284]]}, "structure_after_r2scan": {"lattice_angstrom": [[11.055, -0.113, 0.084], [-0.113, 11.076, -0.324], [0.084, -0.324, 10.814]], "sites_fractional": [["O", 0.2418, 0.8788, 0.7239], ["Hf", 0.2642, 0.9226, 0.1067], ["O", 0.1201, 0.5875, 0.9043], ["O", 0.4844, 0.7924, 0.6632], ["O", 0.4111, 0.4978, 0.4064], ["Hf", 0.0153, 0.1938, 0.668], ["Hf", 0.5438, 0.6399, 0.7301], ["Hf", 0.6919, 0.3317, 0.6384], ["Hf", 0.435, 0.1493, 0.534], ["O", 0.9654, 0.511, 0.1898], ["Al", 0.0144, 0.9184, 0.4745], ["O", 0.5686, 0.47, 0.6635], ["O", 0.5545, 0.6689, 0.3315], ["O", 0.6987, 0.8873, 0.5479], ["O", 0.6842, 0.7565, 0.8028], ["O", 0.3556, 0.5506, 0.6218], ["Al", 0.3979, 0.2499, 0.2722], ["O", 0.8404, 0.6086, 0.9501], ["O", 0.513, 0.3531, 0.2393], ["O", 0.3801, 0.8034, 0.0135], ["Al", 0.5444, 0.5109, 0.2864], ["Al", 0.1036, 0.8064, 0.654], ["Al", 0.494, 0.9905, 0.2775], ["O", 0.3613, 0.6804, 0.8232], ["O", 0.1176, 0.818, 0.0665], ["O", 0.182, 0.1786, 0.7427], ["O", 0.2687, 0.0561, 0.5249], ["Al", 0.8768, 0.3551, 0.1777], ["O", 0.6658, 0.8241, 0.0556], ["O", 0.7801, 0.3715, 0.0488], ["Hf", 0.8026, 0.7651, 0.6556], ["Al", 0.7727, 0.5554, 0.4485], ["O", 0.8972, 0.6256, 0.7089], ["O", 0.97, 0.1308, 0.852], ["O", 0.7361, 0.1927, 0.48], ["Hf", 0.7017, 0.5074, 0.9709], ["O", 0.2831, 0.4483, 0.8238], ["Al", 0.5458, 0.1115, 0.8145], ["O", 0.8307, 0.2079, 0.7002], ["O", 0.1549, 0.3286, 0.2549], ["Al", 0.3026, 0.9097, 0.4446], ["O", 0.5427, 0.5875, 0.9097], ["O", 0.7577, 0.2539, 0.2509], ["O", 0.4831, 0.0181, 0.1199], ["Hf", 0.3858, 0.872, 0.8276], ["Al", 0.1701, 0.2912, 0.414], ["Al", 0.0594, 0.46, 0.3168], ["Al", 0.4105, 0.1189, 0.0356], ["O", 0.3615, 0.7575, 0.4499], ["O", 0.8205, 0.9468, 0.7429], ["O", 0.9703, 0.2556, 0.079], ["Hf", 0.9877, 0.5076, 0.6075], ["O", 0.8952, 0.9291, 0.9693], ["Al", 0.63, 0.2932, 0.3419], ["Hf", 0.7093, 0.9135, 0.9174], ["O", 0.6774, 0.6559, 0.5614], ["O", 0.3217, 0.2547, 0.4167], ["O", 0.014, 0.8682, 0.3153], ["O", 0.5992, 0.149, 0.6656], ["O", 0.1467, 0.6421, 0.6393], ["O", 0.7193, 0.3699, 0.827], ["O", 0.383, 0.3015, 0.6503], ["O", 0.141, 0.4422, 0.473], ["Hf", 0.9743, 0.9418, 0.1457], ["Al", 0.9669, 0.9715, 0.8186], ["O", 0.3285, 0.9351, 0.2823], ["O", 0.3089, 0.0132, 0.952], ["O", 0.9572, 0.8021, 0.5641], ["O", 0.1595, 0.854, 0.4986], ["O", 0.4629, 0.2126, 0.9181], ["Hf", 0.9717, 0.6836, 0.2862], ["O", 0.0552, 0.2044, 0.4805], ["Al", 0.4059, 0.6467, 0.9816], ["Hf", 0.7533, 0.0513, 0.5991], ["O", 0.5087, 0.1462, 0.3363], ["O", 0.0233, 0.8161, 0.8074], ["Hf", 0.8308, 0.2392, 0.913], ["O", 0.3164, 0.1928, 0.1448], ["O", 0.6749, 0.4588, 0.364], ["O", 0.5455, 0.9594, 0.8519], ["O", 0.6054, 0.882, 0.3028], ["Hf", 0.3142, 0.2713, 0.8193], ["O", 0.467, 0.9668, 0.4718], ["O", 0.1205, 0.058, 0.1288], ["Al", 0.1345, 0.2293, 0.1119], ["O", 0.1975, 0.3142, 0.9838], ["Hf", 0.2699, 0.6029, 0.4579], ["O", 0.6999, 0.1151, 0.9083], ["O", 0.7956, 0.6876, 0.3439], ["O", 0.6268, 0.5668, 0.1397], ["O", 0.5503, 0.3106, 0.4963], ["O", 0.0262, 0.3694, 0.706], ["Hf", 0.9925, 0.7084, 0.952], ["Al", 0.2101, 0.4739, 0.9738], ["Hf", 0.8816, 0.1791, 0.3669], ["Al", 0.2297, 0.0328, 0.6811], ["O", 0.813, 0.438, 0.5644], ["Al", 0.2505, 0.5813, 0.7493], ["O", 0.3187, 0.5499, 0.0627], ["O", 0.062, 0.9967, 0.6728], ["O", 0.9437, 0.3443, 0.3318], ["O", 0.8994, 0.757, 0.1339], ["O", 0.1438, 0.6106, 0.3209], ["Hf", 0.5487, 0.7982, 0.4735], ["Al", 0.4441, 0.4244, 0.5578], ["O", 0.9066, 0.0369, 0.4979], ["O", 0.8707, 0.0467, 0.241], ["Hf", 0.6833, 0.7376, 0.2087], ["O", 0.3899, 0.0764, 0.7274], ["O", 0.9423, 0.5656, 0.4353]]}, "run_times": ["r²SCAN and HSE06 on the channel's crystal in our DFT code (8 atoms): 41 s on 16 vCPUs (AMD EPYC).", "melt, quench and vibrations of the glass with PET-MAD, 6 runs (110 atoms): 1,183 to 3,055 s each on 4 vCPUs (AMD EPYC, Intel Xeon).", "r²SCAN relaxation of the glass in our DFT code, 6 runs (110 atoms): 103 to 421 s each on 16 vCPUs (AMD EPYC, Intel Xeon).", "levels of the glass in our DFT code, once with HSE06 and twice with dielectric-dependent PBE0, 6 runs (110 atoms): 289 to 497 s each on 16 vCPUs (AMD EPYC).", "melt and quench of the insulator on the channel with PET-MAD, 10 runs (243 atoms): 685 to 2,517 s each on 16 vCPUs (AMD EPYC, Intel Xeon).", "r²SCAN relaxation of the stack in our DFT code, 10 runs (243 atoms): 217 to 329 s each on 16 vCPUs (AMD EPYC)."]}